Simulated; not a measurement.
{"formula": "CaYAlO4", "space_group": "I4mm", "property": "band gap under pressure", "method": {"name": "r²SCAN, from cells of slightly less and more volume with the shape and atoms relaxed, at 0 K", "program": "dft", "known_error": "In our tests of r²SCAN on nine mostly stiff crystals without moments, the gap's dE/d ln V was on average 1.0 eV from the measured one and its dE/dP 7 meV per GPa, though a soft crystal's error per GPa can be many times that."}, "notes": ["The remaining notes are on the crystal's structure and ground state.", "The gap in r²SCAN is typically 20 to 30% too narrow, by our tests."], "caution": "Some of these results are doubtful; see the notes after them.", "values": {"gap_slope_with_pressure_meV_per_GPa": -5.6, "gap_slope_with_log_volume_eV": 1.01, "least_direct_gap_slope_with_log_volume_eV": 0.16, "hydrostatic_bulk_modulus_GPa": 180}, "structure": {"cell": {"a": 3.639, "c": 11.803}, "sites": [["Ca", "2a", 0, 0, 0], ["Y", "2a", 0, 0, 0.2847], ["Al", "2a", 0, 0, 0.6378], ["O", "2a", 0, 0, 0.4735], ["O", "2a", 0, 0, 0.8108], ["O", "4b", 0, 0.5, 0.1487]], "relaxed_in": "r²SCAN", "starting_structure": "a calculated one from the Materials Project"}, "ground_state": {"method": "r²SCAN", "program": "dft", "energy_above_hull_meV_per_atom": 16, "band_gap_eV": 4.09, "magnetic_order": "none"}, "notes_on_the_results": {"notes": ["With 2% less and more volume (steps of 0.02 in ln V), and the shape and atoms relaxed, the pressure changes by +3.75 and −3.44 GPa, which is a bulk modulus of 180 GPa. Each 1% of volume changes a by 0.36% and c by 0.28%.", "The r²SCAN gap changes by −20 meV when squeezed and by +21 meV when stretched, so dE/d ln V is 1.01 eV and dE/dP is −5.6 meV per GPa.", "The least direct gap changes by −4 meV when squeezed and by +3 meV when stretched, so its dE/d ln V is 0.16 eV and its dE/dP is −0.9 meV per GPa.", "A slope of under 1 eV in the volume is within the method's error, so even its sign is unsure."]}, "run_times": {"this_property": ["r²SCAN relaxation in a fixed cell, 5 runs (7 atoms, 512 k-points): from 7 s (1 step) to 37 s (5 steps) on 4 vCPUs, summing to 1.8 min.", "r²SCAN single point with band energies, 3 runs (7 atoms, 147 k-points, bands at 49 k-points): 8 to 9 s each on 4 vCPUs (AMD EPYC), summing to 26 s.", "Together these used 8.9 vCPU-minutes."]}}